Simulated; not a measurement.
{"material": "amorphous SiO₂/largely crystalline HfO₂ with an oxide layer of 50% Ga and 50% In, at 10.9×10¹⁴ cations/cm²", "family": "thinner and thicker dipole layers between amorphous silica and largely crystalline hafnia", "design": {"dopant": "In", "codopant": "Ga", "share": 50, "cations": 12}, "added_cations_1e14_per_cm2": {"Ga": 5.44, "In": 5.44}, "method": "Learned potentials made this structure. NEP89 quenched the two films, and PET-MAD relaxed them, and then, with every mass set to 25 u, melted the middle of the stack at 5000 K, held it at 3200 K for 4.5 ps, cooled it to 1400 K in 9 ps and then to 100 K, and relaxed it. r²SCAN at 500 eV (PAW, Γ point, dipole correction) then relaxed it for up to 12 steps, towards 0.12 eV/Å. Atoms tagged 0 stayed where the potentials put them, and those tagged 2 moved as one body. The undoped stacks' and crystalline oxides' values were calculated beforehand in the DFT code, with the same PAW files. A threshold shift is the vacuum step of a blank, which is the same stack with a layer of HfO₂, less this stack's. The blank's layer has as many cations as this one. What HSE06 adds to the blank is taken from a blank with eight. No cell was tested for whether bonds still join the silica to the hafnia.", "check_against_measurements": "At this dose the method failed its check. With La, Al and Y, mean shifts from the blank were 0.37 V off, where predicting no shift gives 0.29, though the three came out in the measured order. From the stack with no layer, which wasn't the check's zero, they were 0.20 V off. The measured values were interpolated or scaled from other doses, and the other elements and quantities are unchecked at this one. No measured shift was compared for Ga. No measured shift was compared for In.", "limits": "There is no silicon channel, gate metal or fixed charge, and the layer was put at the interface by hand. The potentials have no explicit long-range electrostatics. PET-MAD's energies favour large dipoles more than r²SCAN's do, so it probably exaggerates differences between layers. The slab's free faces can set its gap. The melt's height is fixed by an assumed volume for each oxide, which the added thickness mostly repeats.", "note": "This is one small glass. Its step scatters from glass to glass by 0.6 to 1.2 V, depending on the layer, so only the mean of many is a prediction. A state's shares are as the DFT code divides it among the atoms, and another division would give other shares.", "zero_of_the_shifts": "The blank only adds HfO₂ to HfO₂, which should shift nothing, yet its vacuum step lies 0.41 ± 0.05 V from that of the stack with no layer, for an unknown cause. So the zero of these shifts is unsure by about that much, and those from the blank were mostly more negative than the measured ones. This layer's mean shift is negative from the blank and positive from the stack with no layer, so the calculation doesn't show which way it moves a threshold.", "threshold_shift_of_all_cells_V": {"mean": -0.045, "standard_error": 0.074, "cells": 126, "mean_from_the_stack_with_no_layer": 0.359}, "r2SCAN": {"vacuum_step_hafnia_less_silica_eV": -2.212, "slab_gap_eV": 2.54, "highest_filled_state_shares": {"Si": 0.02, "O": 0.95, "Hf": 0.0, "Ga": 0.01, "In": 0.01}, "lowest_empty_state_shares": {"Si": 0.02, "O": 0.54, "Hf": 0.03, "Ga": 0.1, "In": 0.31}, "threshold_shift_V": 0.276, "largest_force_left_eV_per_angstrom": 0.086, "dopants": {"Ga": {"effective_coordination_number": 4.07, "oxygen_bond_angstrom": 1.877, "share_of_its_oxygens_on_Si": 0.26, "share_of_its_oxygens_on_Hf": 0.42}, "In": {"effective_coordination_number": 4.78, "oxygen_bond_angstrom": 2.138, "share_of_its_oxygens_on_Si": 0.42, "share_of_its_oxygens_on_Hf": 0.38}}, "Si_O_Si_bridges": 42, "oxygens_on_one_Si": 12, "O_O_bonds": 0}, "structure_from_the_learned_potentials": {"cell_angstrom": [10.5, 10.5, 30.0], "elements": "Si O Si Si Si O O Si O O Si O O O O O Si O Si O O O O Si O Si Si O O O O Si O O O Si Si Si O O O Si Si Si Si O Si O O O O O O Si O O Si O O O O O O O O O Si O O Si O O Hf Hf O O O O Hf O Hf O O O O O O O Hf O O O O Hf Hf O O O Hf Hf O O Hf Hf O O O Hf O O O O O O O Hf Hf O Hf O O O O O O O O Hf O Hf O Hf Hf O O Hf O Hf O Hf O Hf Hf O Ga Ga O O O Ga O Ga In O O O O O O O O O O In In O In O Ga Ga In In O O", "tags": "000101000001100001110101011000110100001110110110101011000011010011101011212221211122111211212222122122212211221122212211112211121211211221221111111111111111111111111111111111", "positions_angstrom": [[4.517, 4.554, 6.214], [3.075, 4.313, 6.907], [4.161, 9.939, 6.231], [5.752, 7.232, 10.905], [8.043, 7.101, 6.297], [1.408, 7.445, 11.444], [4.951, 3.144, 5.558], [3.866, 0.668, 8.712], [1.1, 3.578, 8.574], [8.564, 9.489, 8.663], [5.426, 1.963, 6.575], [8.672, 10.25, 11.115], [2.525, 10.047, 15.622], [9.339, 2.092, 8.302], [1.422, 2.11, 6.467], [8.844, 5.83, 5.7], [1.598, 0.598, 7.048], [4.141, 7.506, 11.005], [2.906, 7.086, 12.022], [6.782, 8.436, 10.48], [9.036, 8.365, 6.359], [6.363, 2.037, 10.942], [6.899, 2.22, 7.14], [7.758, 3.548, 14.036], [2.257, 0.732, 8.526], [3.662, 4.166, 12.688], [8.335, 8.99, 10.199], [7.51, 6.721, 7.794], [4.508, 1.939, 7.928], [8.569, 0.456, 6.406], [10.015, 5.692, 12.129], [10.325, 7.271, 11.774], [5.689, 4.797, 7.321], [0.53, 3.428, 13.173], [2.621, 10.382, 6.012], [6.006, 6.187, 8.093], [9.541, 4.578, 6.416], [8.461, 1.982, 6.921], [4.916, 4.752, 13.511], [5.859, 6.112, 9.707], [9.377, 7.756, 10.553], [9.264, 9.726, 7.195], [4.837, 1.726, 11.327], [1.483, 3.354, 14.534], [1.624, 3.633, 7.021], [8.408, 8.372, 15.193], [9.236, 9.254, 14.072], [5.227, 0.574, 5.76], [2.822, 5.424, 12.142], [0.638, 4.596, 6.157], [1.308, 1.98, 15.495], [5.017, 7.252, 7.372], [5.532, 6.858, 15.099], [5.972, 5.934, 13.812], [9.304, 4.631, 8.049], [4.519, 5.859, 5.223], [5.155, 7.275, 5.746], [0.322, 10.137, 7.24], [8.89, 3.238, 15.162], [9.941, 8.227, 13.058], [6.736, 7.377, 5.362], [3.736, 5.216, 17.209], [4.384, 8.617, 5.325], [4.37, 9.854, 7.871], [6.66, 2.376, 14.016], [9.981, 3.557, 10.552], [9.967, 4.072, 12.097], [8.979, 3.137, 5.899], [2.981, 3.188, 13.853], [10.008, 3.449, 8.934], [4.157, 0.73, 10.256], [8.526, 3.406, 12.589], [3.674, 2.877, 23.257], [1.886, 6.588, 20.556], [8.917, 1.466, 22.771], [3.676, 1.504, 24.731], [1.926, 3.994, 22.954], [8.893, 10.28, 19.116], [0.175, 2.88, 23.252], [8.807, 2.575, 19.443], [5.4, 1.31, 20.661], [2.073, 2.88, 19.086], [5.422, 1.466, 22.771], [3.672, 6.764, 24.702], [7.099, 8.328, 17.326], [0.117, 7.868, 21.038], [8.889, 7.737, 19.107], [1.929, 9.251, 22.943], [5.419, 6.551, 20.69], [5.3, 2.765, 19.086], [7.174, 4.325, 24.775], [0.243, 5.336, 20.819], [3.671, 4.322, 24.777], [0.177, 8.134, 23.223], [5.422, 5.472, 24.341], [8.923, 3.992, 22.96], [4.257, 1.9, 16.418], [3.68, 9.56, 24.761], [8.927, 0.21, 24.349], [0.056, 9.05, 19.322], [5.422, 3.992, 22.965], [0.176, 4.325, 24.77], [7.177, 8.131, 23.227], [3.689, 4.157, 18.927], [0.173, 6.764, 24.695], [5.42, 6.719, 22.749], [3.717, 2.598, 21.14], [8.942, 6.398, 20.662], [5.431, 9.249, 22.946], [1.926, 6.724, 22.745], [10.191, 3.094, 17.413], [2.391, 0.295, 18.395], [7.171, 1.506, 24.732], [0.178, 9.562, 24.761], [0.176, 1.506, 24.722], [9.009, 1.121, 20.69], [3.678, 8.132, 23.224], [7.171, 6.765, 24.703], [7.184, 3.925, 19.51], [3.598, 5.377, 20.482], [4.107, 8.347, 17.257], [5.44, 9.979, 15.208], [8.918, 6.721, 22.746], [7.181, 9.561, 24.766], [8.897, 5.026, 19.094], [6.973, 2.672, 21.142], [0.425, 0.126, 20.548], [1.926, 5.472, 24.334], [7.199, 3.584, 17.404], [7.172, 2.878, 23.258], [0.285, 2.594, 21.05], [7.183, 9.17, 19.44], [8.924, 5.472, 24.336], [5.66, 0.094, 18.801], [7.159, 5.374, 20.968], [5.429, 0.21, 24.35], [1.93, 1.468, 22.769], [0.126, 3.808, 19.335], [8.926, 9.249, 22.944], [1.93, 0.21, 24.347], [9.276, 5.958, 16.501], [2.098, 1.402, 20.539], [3.706, 9.158, 19.104], [8.125, 10.386, 13.776], [1.954, 5.751, 16.755], [1.079, 8.936, 15.923], [3.64, 7.837, 21.064], [5.683, 5.39, 18.916], [7.144, 0.127, 20.903], [2.609, 1.028, 16.698], [7.224, 7.893, 21.089], [8.849, 4.261, 16.805], [5.391, 6.709, 17.271], [3.704, 0.078, 20.64], [1.35, 4.632, 15.452], [4.036, 3.144, 11.501], [10.356, 8.767, 17.285], [1.542, 5.386, 18.608], [1.947, 7.353, 15.884], [1.923, 8.138, 19.181], [10.387, 10.07, 14.932], [3.187, 7.807, 13.394], [7.803, 0.653, 16.535], [7.559, 1.043, 12.178], [6.18, 1.696, 17.391], [6.229, 6.731, 12.413], [9.72, 1.469, 16.027], [4.75, 0.787, 12.645], [7.09, 9.567, 15.802], [8.854, 7.598, 17.0], [3.902, 8.456, 15.145], [4.838, 1.411, 14.498], [5.439, 8.005, 19.329], [7.291, 5.079, 14.266]]}, "structure_after_r2SCAN": {"cell_angstrom": [10.5, 10.5, 30.0], "elements": "Si O Si Si Si O O Si O O Si O O O O O Si O Si O O O O Si O Si Si O O O O Si O O O Si Si Si O O O Si Si Si Si O Si O O O O O O Si O O Si O O O O O O O O O Si O O Si O O Hf Hf O O O O Hf O Hf O O O O O O O Hf O O O O Hf Hf O O O Hf Hf O O Hf Hf O O O Hf O O O O O O O Hf Hf O Hf O O O O O O O O Hf O Hf O Hf Hf O O Hf O Hf O Hf O Hf Hf O Ga Ga O O O Ga O Ga In O O O O O O O O O O In In O In O Ga Ga In In O O", "tags": "000101000001100001110101011000110100001110110110101011000011010011101011212221211122111211212222122122212211221122212211112211121211211221221111111111111111111111111111111111", "positions_angstrom": [[4.517, 4.554, 6.214], [3.075, 4.313, 6.907], [4.161, 9.939, 6.231], [5.72, 7.286, 10.821], [8.043, 7.101, 6.297], [1.389, 7.496, 11.338], [4.951, 3.144, 5.558], [3.866, 0.668, 8.712], [1.1, 3.578, 8.574], [8.564, 9.489, 8.663], [5.426, 1.963, 6.575], [8.564, 10.248, 11.137], [2.605, 10.227, 15.452], [9.339, 2.092, 8.302], [1.422, 2.11, 6.467], [8.844, 5.83, 5.7], [1.598, 0.598, 7.048], [4.113, 7.566, 10.89], [2.888, 7.184, 11.92], [6.714, 8.491, 10.37], [9.036, 8.365, 6.359], [6.467, 2.202, 10.72], [6.899, 2.22, 7.14], [7.768, 3.686, 14.001], [2.257, 0.732, 8.526], [3.707, 4.268, 12.593], [8.276, 9.013, 10.175], [7.51, 6.721, 7.794], [4.508, 1.939, 7.928], [8.569, 0.456, 6.406], [10.018, 5.767, 12.106], [10.317, 7.336, 11.714], [5.689, 4.797, 7.321], [0.544, 3.505, 13.108], [2.621, 10.382, 6.012], [6.006, 6.187, 8.093], [9.541, 4.578, 6.416], [8.461, 1.982, 6.921], [4.944, 4.847, 13.444], [5.852, 6.103, 9.703], [9.308, 7.777, 10.535], [9.264, 9.726, 7.195], [4.96, 1.887, 11.156], [1.534, 3.46, 14.428], [1.624, 3.633, 7.021], [8.482, 8.52, 15.063], [9.294, 9.412, 13.94], [5.227, 0.574, 5.76], [2.841, 5.522, 12.098], [0.638, 4.596, 6.157], [1.343, 2.121, 15.412], [5.017, 7.252, 7.372], [5.542, 7.006, 14.972], [5.99, 6.046, 13.725], [9.304, 4.631, 8.049], [4.519, 5.859, 5.223], [5.155, 7.275, 5.746], [0.322, 10.137, 7.24], [8.954, 3.405, 15.077], [10.001, 8.35, 12.967], [6.736, 7.377, 5.362], [3.814, 5.406, 17.053], [4.384, 8.617, 5.325], [4.37, 9.854, 7.871], [6.662, 2.536, 14.088], [9.986, 3.584, 10.545], [9.956, 4.149, 12.06], [8.979, 3.137, 5.899], [3.025, 3.234, 13.719], [10.008, 3.449, 8.934], [4.181, 0.806, 10.251], [8.503, 3.52, 12.548], [3.753, 3.036, 23.084], [1.958, 6.731, 20.395], [8.996, 1.625, 22.599], [3.755, 1.663, 24.559], [2.006, 4.154, 22.782], [8.984, 10.441, 18.974], [0.254, 3.039, 23.08], [8.891, 2.738, 19.298], [5.477, 1.474, 20.486], [2.161, 3.016, 18.908], [5.502, 1.625, 22.598], [3.751, 6.923, 24.53], [7.162, 8.492, 17.165], [0.189, 8.037, 20.867], [8.988, 7.902, 18.916], [2.008, 9.41, 22.77], [5.506, 6.712, 20.522], [5.374, 2.94, 18.919], [7.254, 4.484, 24.603], [0.314, 5.501, 20.66], [3.75, 4.481, 24.604], [0.257, 8.293, 23.05], [5.502, 5.632, 24.168], [9.002, 4.15, 22.788], [4.276, 2.041, 16.31], [3.76, 9.719, 24.588], [9.006, 0.369, 24.176], [0.164, 9.232, 19.152], [5.502, 4.151, 22.792], [0.256, 4.484, 24.597], [7.256, 8.29, 23.055], [3.757, 4.322, 18.748], [0.253, 6.923, 24.522], [5.499, 6.878, 22.576], [3.792, 2.758, 20.972], [9.019, 6.575, 20.484], [5.511, 9.408, 22.773], [2.006, 6.883, 22.572], [10.273, 3.277, 17.281], [2.352, 0.393, 18.257], [7.251, 1.665, 24.56], [0.258, 9.721, 24.588], [0.256, 1.664, 24.55], [9.082, 1.274, 20.53], [3.758, 8.291, 23.052], [7.251, 6.924, 24.531], [7.268, 4.089, 19.355], [3.682, 5.544, 20.305], [4.169, 8.514, 17.118], [5.486, 10.13, 15.046], [8.998, 6.88, 22.573], [7.26, 9.72, 24.594], [8.976, 5.193, 18.925], [7.045, 2.828, 20.971], [0.503, 0.289, 20.41], [2.005, 5.632, 24.161], [7.281, 3.76, 17.259], [7.251, 3.037, 23.085], [0.374, 2.759, 20.884], [7.26, 9.349, 19.258], [9.003, 5.631, 24.163], [5.746, 0.28, 18.634], [7.242, 5.537, 20.808], [5.509, 0.369, 24.177], [2.01, 1.627, 22.597], [0.215, 3.967, 19.177], [9.006, 9.408, 22.771], [2.009, 0.369, 24.174], [9.423, 6.144, 16.356], [2.17, 1.559, 20.381], [3.759, 9.291, 18.963], [8.154, 10.55, 13.731], [2.027, 5.923, 16.594], [1.145, 9.12, 15.734], [3.715, 8.007, 20.892], [5.767, 5.563, 18.754], [7.213, 0.283, 20.74], [2.635, 1.171, 16.591], [7.318, 8.055, 20.906], [8.938, 4.466, 16.69], [5.481, 6.896, 17.122], [3.778, 0.246, 20.454], [1.485, 4.779, 15.293], [4.114, 3.262, 11.404], [10.436, 8.98, 17.114], [1.638, 5.528, 18.455], [2.001, 7.528, 15.732], [1.994, 8.254, 19.014], [10.453, 10.248, 14.764], [3.176, 7.983, 13.253], [7.865, 0.794, 16.443], [7.469, 1.134, 12.116], [6.237, 1.882, 17.209], [6.216, 6.84, 12.331], [9.753, 1.625, 15.917], [5.109, 0.966, 12.507], [7.158, 9.753, 15.614], [8.94, 7.778, 16.848], [3.949, 8.6, 15.004], [4.803, 1.557, 14.369], [5.514, 8.179, 19.181], [7.313, 5.227, 14.206]]}, "run_times": ["melt and quench of 2 cells with the learned potential PET-MAD, 64 runs (174 atoms): 2,272 to 5,808 s each on 4 vCPUs (AMD EPYC, Intel Xeon).", "r²SCAN relaxation, 127 runs (174 atoms): 98 to 1,355 s each on 16 vCPUs (AMD EPYC, Intel Xeon).", "HSE06 single point, 4 runs (174 atoms): 565 to 763 s each on 16 vCPUs (AMD EPYC)."]}